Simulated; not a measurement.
{"material": "amorphous Ni₅₄Co₂₇Zr₁₉", "nominal_atomic_percent": {"Co": 27.0, "Ni": 54.0, "Zr": 19.0}, "how_its_cells_were_made": "The learned potential PET-OMat-S 1.0 cooled 6 melts of about 100 atoms (starting temperature 1700 to 2000 K) at 14 to 15 K/ps, with its pressure corrected to DFT's, to 45% of their starting temperature, and then to 300 K in a few ps. VASP, in r²SCAN at one k-point, with collinear spin from a ferromagnetic start, then relaxed each glass's atoms and volume at 0 K. So fast a quench leaves more disorder than a real glass has, and the composition may really crystallise or unmix.", "cell": "Number 3 of 6. One cell's values scatter about the glass's.", "atoms_in_the_cell": {"Co": 26, "Ni": 53, "Zr": 19}, "structure": {"method": "A learned potential's quench, relaxed in r²SCAN by VASP.", "cubic_cell_side_angstrom": 10.787, "positions_angstrom": {"Co": [[0.88, 1.33, 10.67], [3.32, 4.47, 9.49], [2.02, 9.14, 2.77], [2.52, 4.38, 7.42], [6.42, 6.33, 7.5], [2.49, 10.38, 0.55], [4.92, 0.68, 4.4], [2.73, 4.52, 5.18], [9.22, 3.3, 7.82], [9.07, 4.24, 0.9], [6.79, 3.9, 7.51], [2.57, 0.17, 4.23], [2.09, 8.99, 5.51], [0.48, 4.6, 1.83], [5.56, 5.02, 9.22], [4.37, 9.38, 5.41], [9.43, 4.15, 3.22], [8.29, 9.65, 6.37], [1.37, 6.83, 2.16], [0.74, 5.3, 4.09], [9.97, 1.36, 6.19], [1.1, 0.5, 2.17], [6.05, 8.7, 7.05], [6.43, 9.09, 4.4], [10.12, 7.97, 6.3], [0.23, 5.06, 7.09]], "Ni": [[4.87, 4.81, 3.9], [10.37, 7.04, 8.49], [1.18, 0.11, 6.7], [9.79, 3.85, 5.52], [4.76, 2.94, 10.4], [2.43, 2.26, 9.01], [3.44, 8.95, 9.57], [10.47, 2.39, 1.69], [2.15, 5.49, 0.41], [8.79, 8.57, 3.96], [8.14, 7.9, 8.07], [7.13, 4.59, 2.45], [1.72, 6.2, 8.8], [7.26, 6.32, 0.8], [5.45, 6.97, 5.31], [3.72, 0.72, 2.18], [4.62, 2.96, 7.98], [4.36, 9.43, 3.03], [7.72, 7.45, 5.75], [9.46, 6.2, 4.73], [10.51, 8.95, 2.11], [9.3, 1.98, 3.99], [3.52, 2.6, 3.87], [7.94, 0.13, 4.46], [10.59, 6.03, 10.76], [1.46, 8.55, 7.78], [5.76, 7.93, 1.96], [8.02, 2.33, 1.95], [8.46, 0.97, 7.88], [0.06, 1.48, 8.48], [1.74, 10.61, 9.07], [5.31, 2.84, 5.58], [3.5, 9.95, 7.45], [9.04, 7.98, 10.39], [3.51, 8.05, 1.14], [5.07, 9.88, 0.7], [6.47, 1.06, 0.36], [2.71, 4.66, 2.74], [7.87, 2.33, 6.03], [6.31, 0.18, 2.58], [6.87, 3.74, 0.14], [4.77, 4.91, 6.53], [7.2, 10.21, 9.29], [8.78, 5.7, 6.99], [1.53, 6.68, 6.12], [0.48, 7.73, 4.14], [9.35, 0.33, 2.29], [0.88, 2.82, 6.79], [3.77, 6.7, 9.95], [7.08, 6.82, 3.42], [6.87, 2.16, 4.0], [6.68, 2.06, 8.97], [10.38, 10.25, 0.2]], "Zr": [[6.03, 7.91, 9.81], [0.47, 3.92, 9.58], [4.77, 5.57, 1.26], [6.15, 0.55, 6.73], [3.76, 7.16, 7.35], [9.42, 6.65, 2.19], [4.46, 0.55, 9.49], [3.17, 1.62, 6.43], [3.33, 7.03, 3.96], [7.83, 9.41, 1.29], [8.88, 1.68, 10.37], [1.02, 2.54, 4.08], [7.22, 4.76, 5.05], [10.6, 10.26, 4.51], [2.5, 2.75, 1.02], [9.98, 9.77, 8.46], [8.33, 5.42, 9.44], [5.4, 2.68, 2.16], [1.14, 8.17, 10.57]]}}, "density": {"method": "The volume that VASP's r²SCAN gave after the learned potential's quench.", "known_error": "Against 31 measured amorphous metals it was 3% high on average, and its root-mean-square error in a change was 9%.", "g_per_cm3": 8.44}}